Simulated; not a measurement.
{"material": "amorphous La₄₃Ga₃₇Nb₂₀ oxide", "nominal_atomic_percent": {"Ga": 13.7, "La": 15.93, "Nb": 7.41, "O": 62.96}, "how_its_cells_were_made": "The learned potential PET-MAD-S 1.6 cooled 6 melts of about 101 atoms (starting temperature 3500 to 4100 K) at 78 to 89 K/ps, with its pressure corrected to DFT's, to 45% of their starting temperature, and then to 300 K in a few ps. VASP, in r²SCAN+rVV10 without spin, then relaxed each glass's atoms and volume at 0 K. Springs kept the hot anions from pairing. So fast a quench leaves more disorder than a real glass has, and the composition may really crystallise or unmix.", "cell": "Number 6 of 6. One cell's values scatter about the glass's.", "atoms_in_the_cell": {"Ga": 14, "La": 16, "Nb": 8, "O": 65}, "structure": {"method": "A learned potential's quench, last relaxed in r²SCAN+rVV10 by our DFT code.", "cubic_cell_side_angstrom": 11.492, "positions_angstrom": {"Ga": [[5.59, 9.36, 1.45], [3.58, 4.21, 10.31], [8.2, 5.12, 5.16], [8.92, 3.08, 7.35], [6.97, 11.2, 10.9], [3.26, 7.79, 1.68], [11.05, 3.34, 5.05], [4.25, 10.61, 6.43], [8.15, 7.71, 0.79], [9.97, 6.3, 3.44], [1.21, 10.08, 6.51], [7.54, 4.64, 2.02], [6.57, 5.67, 10.57], [1.39, 7.58, 4.38]], "La": [[6.23, 2.0, 4.9], [5.29, 4.46, 7.48], [6.41, 8.39, 4.45], [10.43, 5.35, 0.21], [6.52, 8.57, 8.78], [4.47, 4.94, 3.77], [3.71, 1.02, 8.87], [7.83, 2.72, 10.92], [11.11, 8.83, 2.02], [4.83, 1.25, 1.33], [10.39, 1.81, 1.85], [1.08, 4.26, 8.09], [10.12, 0.17, 5.2], [2.35, 1.53, 4.57], [9.38, 8.3, 6.2], [10.89, 8.9, 9.64]], "Nb": [[2.23, 10.92, 0.83], [8.05, 10.96, 2.7], [6.99, 0.59, 7.97], [2.97, 7.06, 9.6], [11.46, 1.26, 10.2], [3.55, 7.27, 6.38], [2.18, 4.18, 1.49], [9.07, 5.93, 8.62]], "O": [[7.93, 0.48, 0.79], [2.49, 3.51, 3.12], [1.86, 8.37, 2.78], [8.98, 7.91, 8.58], [0.63, 0.81, 0.4], [8.25, 1.13, 3.54], [8.41, 9.96, 4.3], [1.12, 3.51, 5.95], [11.03, 7.66, 4.4], [2.64, 10.95, 7.33], [7.15, 8.65, 6.56], [5.12, 6.39, 5.78], [7.52, 3.81, 6.33], [9.99, 10.92, 2.37], [8.19, 2.02, 8.65], [7.76, 0.4, 6.35], [8.37, 6.87, 4.38], [9.1, 5.99, 6.71], [5.84, 9.86, 11.21], [2.93, 5.86, 1.79], [3.36, 7.65, 11.29], [8.45, 5.0, 10.34], [4.81, 5.48, 9.91], [4.39, 0.48, 5.24], [0.92, 11.18, 5.05], [8.57, 6.19, 1.78], [10.74, 6.29, 9.53], [11.22, 6.39, 2.1], [6.38, 4.45, 0.55], [3.17, 0.26, 10.99], [4.4, 8.95, 5.71], [2.58, 0.61, 2.29], [9.98, 2.26, 6.14], [2.07, 5.32, 10.26], [7.03, 5.98, 8.6], [2.71, 6.38, 4.8], [3.53, 3.32, 8.73], [3.4, 3.21, 0.35], [0.44, 3.74, 1.1], [10.18, 2.46, 10.79], [6.04, 10.9, 2.62], [2.89, 5.92, 7.64], [5.93, 1.23, 10.41], [9.84, 8.11, 0.16], [10.74, 11.24, 9.56], [0.92, 9.65, 0.31], [1.21, 2.01, 9.02], [6.89, 7.4, 11.02], [5.7, 1.94, 7.57], [4.21, 7.91, 8.29], [5.39, 10.81, 7.91], [4.51, 3.55, 5.51], [11.38, 1.96, 3.87], [6.95, 4.58, 3.77], [9.91, 4.64, 4.35], [1.82, 8.37, 6.05], [8.88, 3.51, 1.45], [10.08, 4.18, 8.23], [3.66, 9.78, 1.35], [7.54, 9.03, 1.89], [10.96, 9.85, 7.06], [7.72, 10.77, 9.26], [5.16, 2.61, 2.93], [1.52, 8.02, 9.15], [5.01, 7.81, 2.42]]}}, "density": {"method": "The volume that VASP's r²SCAN+rVV10 gave after the learned potential's quench.", "known_error": "It was 4% from the measured density (root mean square) in 45 oxide glasses and dense films.", "g_per_cm3": 5.45}, "thermal_conductivity": {"method": "Calculated by the harmonic theory of Allen and Feldman, in r²SCAN+rVV10 without spin, by our plane-wave PAW DFT code. That relaxed the cell's atoms again at its volume, to 0.003 eV/Å, and found its force constants by perturbation theory, at 500 eV and Γ. They were interpolated to 4×4×4 wavevectors, with the long-ranged forces of the Born charges. A mode's diffusivity sums its couplings to the others by the heat flux, and we gave that sum's delta function a Gaussian's standard deviation of 0.92 meV, which is four spacings of the lower half of the modes. The modes have Bose–Einstein statistics, and the structure is frozen at every temperature. Anharmonicity, the long free paths of sound waves, any electrons' heat and a film's interfaces are left out.", "known_error": "It usually reads low, and it failed its check on films. For about 55 bulk oxide glasses at room temperature, it gave a median 0.8 of the measured value, and 0.65 to 1.1 for eight in ten. About a quarter of those were measured as diffusivities, which we multiplied by our own heat capacities. For 19 oxide and nitride films the median was 0.8 too, but that range was 0.5 to 1.6, and it predicted the changes between one laboratory's films no better than assuming none. In–Zn and In–Ga–Zn oxides read 0.45 to 0.75, and no oxide of Hf or Zr could be checked. Other temperatures are nearly unchecked, and the cold values can be much lower still, as Si₃N₄'s was at 100 K.", "at_300_k_w_per_m_k": 0.68, "along_x_y_and_z_at_300_k_w_per_m_k": [0.655, 0.679, 0.706], "by_temperature_w_per_m_k": {"100 K": 0.377, "150 K": 0.495, "200 K": 0.579, "250 K": 0.638, "300 K": 0.68, "400 K": 0.732, "500 K": 0.761, "600 K": 0.779}}, "dielectric_response": {"method": "Perturbation theory in r²SCAN+rVV10 by our DFT code, on a shifted 2×2×2 mesh, with the ions' part from the harmonic modes at Γ. One soft mode can dominate that part in a cell.", "known_error": "These weren't themselves checked against measurements. In 356 oxide cells both constants were a median 2% above those of a method in VASP, whose static constant erred by about 25% against measured oxides. That one was 1.6 to 1.8 times too high for five of nine films with much La or Zr, and only 0.4 to 0.6 of the four highest measured constants, those of Nb₂O₅, SrTa₂O₆, LaLuO₃ and a bismuth borate.", "electronic_dielectric_constant": 3.94, "static_dielectric_constant": 16.6, "mean_born_charges_e": {"Ga": 2.92, "La": 4.17, "Nb": 5.15, "O": -2.29}}, "run_times": ["r²SCAN+rVV10 relaxation, perturbation theory with a field and Allen–Feldman sums in our DFT code (103 atoms): 658 s on 16 vCPUs (AMD EPYC)."]}